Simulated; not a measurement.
{"formula": "CuPN2", "space_group": "I-42d", "property": "point defect", "of": {"defect": "Cd on Cu's site"}, "method": {"name": "DD-RSH-CAM supercell at one k-point, with the atoms held where r²SCAN left them after a search in PBEsol, and corrected for its size", "program": "VASP 6.6.1, with our DFT code for the band gap and the permittivities, and pydefect 0.10.1 for the correction", "known_error": "Seventeen donors' levels were 0.19 eV from measured ones on average, but the six deeper than 0.1 eV were 0.4 off and the worst 1.7."}, "notes": ["Charges from +1 to −1 were calculated, in a supercell of 96 atoms whose images lie 9.9 Å apart. There, at one mean-value k-point, away from Γ, VASP relaxed seven defect structures with PBEsol, and then, with r²SCAN, the best at each charge that the defect held. A relaxation stops, often at its first step in the second functional, once it is predicted to gain under 4 meV more in the first or 8 meV in the second, and that gain is counted. One that runs out of steps may have up to 50 meV left. The size correction (after Kumagai and Oba) uses a static permittivity of 10.3 to 10.4 by axis.", "Only the nearest neighbours are listed, so longer bonds may be left out.", "A shallow level's depth isn't the hybrid's own, since the model takes its mass and permittivity from the study in r²SCAN.", "The remaining notes are on the crystal's structure and ground state.", "The gap in r²SCAN is typically 20 to 30% too narrow, by our tests."], "structure": {"cell": {"a": 4.461, "c": 7.692}, "sites": [["Cu", "4a", 0, 0, 0], ["P", "4b", 0, 0, 0.5], ["N", "8d", 0.3341, 0.25, 0.125]], "relaxed_in": "r²SCAN", "starting_structure": "a calculated one from the Materials Project"}, "values": {"host_band_gap_eV": 4.13, "stable_charges": [1, 0], "further_charges_may_be_stable": true, "transition_levels": [{"charges": "+1/0", "above_valence_band_eV": 4.08, "below_conduction_band_eV": 0.05, "kind": "shallow donor"}]}, "ground_state": {"method": "r²SCAN", "program": "our DFT code", "energy_above_hull_meV_per_atom": 16, "magnetic_order": "none"}, "notes_on_the_results": {"notes": ["VASP then ran DD-RSH-CAM on three of the defect's structures and on the perfect cell, with the atoms held. Those are the states that were stable in r²SCAN or might become so, and the hybrid hasn't tested any other charge. The valence-band top is the perfect cell's highest level, moved by r²SCAN's step from its k-point to the true top, and the gap of 4.1 eV is DD-RSH-CAM's by our DFT code. DD-RSH-CAM's share of exact exchange falls from 100% at short range to 16% at long range, which is the inverse of the crystal's electronic permittivity, and is half way between at 0.3 Å. In our tests DD-RSH-CAM gives Cu₂O its measured gap, but makes those of CuCl, CuBr and CuI 0.5 to 0.8 eV too wide.", "As the Fermi level rises through the gap, the defect's charge goes from +1 to 0. (+1/0) is shallow: no deeper state of its electron was found, and a hydrogen-like model with a calculated band mass of 0.41 free-electron masses binds it by roughly 0.052 eV. No negative state was found to be stable in the gap (but no starting structure put a second electron into the first one's distortion).", "Counting from the valence-band top, the study from r²SCAN's energies, in HSE06's gap of 3.3 eV, has (+1/0) at 3.17 eV. That puts (+1/0) 0.12 eV below HSE06's conduction-band bottom. That study's energy at a charge of 0 isn't plain r²SCAN's, whose self-interaction tends to spread a carrier. The trapped electron's energy is taken from its orbital, as calculated in the same structure without that carrier. Not all of that study's levels are settled.", "At a charge of +1, it has 4 N at 2.19 Å, where Cu had 4 N at 2.09 Å.", "At a charge of −1 the extra electrons spread widely from each of the search's usual starting structures that settled in PBEsol, whose conduction band lies too low. So two distorted starting structures were relaxed again at a k-point where that band lies 0.70 eV higher. The lowest structure that kept those electrons localised was relaxed in r²SCAN at the usual k-point, and kept them there too."]}, "run_times": {"this_property": ["Our DFT code, r²SCAN DFPT permittivity and Born charges with their ground state (8 atoms, 200 k-points, further k-points of its own for the field's response): 12 s on 4 vCPUs (AMD EPYC).", "Our DFT code, RPA@r²SCAN dielectric matrix at one q-point with its ground state (8 atoms, 9 k-points, 687 empty bands, 150 eV screening cutoff): 8 s on 4 vCPUs (AMD EPYC).", "Our DFT code, DD-RSH-CAM single point (8 atoms, 5×5×5 k-mesh): 18 s on 16 vCPUs (AMD EPYC).", "Our DFT code, DD-RSH-CAM's screened stand-in single point with band energies (8 atoms, 5×5×5 k-mesh, bands at 2 k-points): 20 s on 16 vCPUs (AMD EPYC).", "Our DFT code, r²SCAN single point (8 atoms, 5×5×5 k-mesh): 5 s on 4 vCPUs (AMD EPYC).", "Our DFT code, HSE06 single point with band energies (8 atoms, 5×5×5 k-mesh, bands at 2 k-points): 12 s on 16 vCPUs (AMD EPYC).", "Our DFT code, r²SCAN single point with band energies (8 atoms, 245 k-points, bands at 4 k-points): 7 s on 4 vCPUs (AMD EPYC).", "Our DFT code, r²SCAN DFPT Γ-point phonons, permittivity and Born charges with their ground state (8 atoms, 200 k-points, further k-points of its own for the field's response): 14 s on 16 vCPUs (AMD EPYC).", "pydefect, finite-size charge corrections, 12 runs: 2 to 5 s each on 4 vCPUs (AMD EPYC), summing to 37 s.", "Its runs, timed or not, include those on the perfect crystal, and the semilocal search for the defect's structures."]}}